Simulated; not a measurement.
{"formula": "CoRhP", "space_group": "P4/nmm", "property": "plasma frequency and Fermi velocity", "method": {"name": "r²SCAN", "program": "The DFT code and BoltzTraP2 26.3.1", "known_error": "In our tests on 28 metals, its plasma frequencies missed the measured ones by 13% in the median and were mostly too high, most of all in the magnets Fe and FeSn, at 1.7 and 2.6 times the measured."}, "notes": ["BoltzTraP2 interpolated the bands from 360 irreducible k-points. The sums over the Fermi surface are at 300 K, without spin–orbit coupling. The plasma frequency is Drude's, unscreened. All electrons are taken to have one mean free path λ, which isn't calculated. Correlations that make electrons heavier are left out.", "These are the figures of the magnetic order that is given, and can change much with that order.", "The remaining notes are on the crystal's structure and ground state.", "r²SCAN puts the magnetic metals Cr, Fe and Co too low in energy beside many of their compounds, so one that has been made can seem unstable, most of all where that element is among its competing phases.", "r²SCAN can give a metal moments that are too large, or that the real one lacks, and can choose the wrong order."], "values": {"plasma_frequency_eV": 2.54, "rms_fermi_velocity_1e5_m_per_s": 2.27, "resistivity_times_mean_free_path_1e-16_ohm_m2": 18.4, "lowest_plasma_frequency_eV": 2.22, "highest_plasma_frequency_eV": 2.68, "resistivity_times_mean_free_path_along_best_axis_1e-16_ohm_m2": 16.0, "resistivity_times_mean_free_path_along_worst_axis_1e-16_ohm_m2": 26.4}, "structure": {"origin_choice": 2, "cell": {"a": 3.531, "c": 5.681}, "sites": [["Co", "2a", 0.75, 0.25, 0], ["Rh", "2c", 0.25, 0.25, 0.3712], ["P", "2c", 0.25, 0.25, 0.765]], "relaxed_in": "r²SCAN", "starting_structure": "a calculated one from the Alexandria database"}, "ground_state": {"method": "r²SCAN", "program": "dft", "energy_above_hull_meV_per_atom": 47, "magnetic_order": "antiferromagnetic"}, "notes_on_the_results": {"notes": ["The plasma frequency is 2.68 eV in the ab plane and 2.22 along c, with a root mean square of 2.54. On their own k-mesh, these sums have 0.56 states per eV and atom at the Fermi level.", "The resistivity times λ is 16.0 × 10⁻¹⁶ Ω m² in the ab plane and 26.4 along c, with a harmonic mean of 18.4."]}, "run_times": {"this_property": ["r²SCAN single point with band energies, 5 runs (12 atoms, 588 k-points, spin-polarised): from 12 s (bands at 63 k-points) to 30 s (bands at 320 k-points) on 16 vCPUs (AMD EPYC), summing to 1.8 min.", "BoltzTraP2, band interpolation and Boltzmann transport, 3 runs (12 atoms, 12 bands): from 5 s (63 irreducible k-points) to 7 s (360 irreducible k-points) on 4 vCPUs (Intel Xeon), summing to 18 s.", "Together these used 30 vCPU-minutes."]}}